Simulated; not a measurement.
{"formula": "KEuSiS4", "space_group": "P2_1", "property": "relaxed structure and ground state", "method": {"name": "B3LYP", "program": "dft", "in_general": "The crystal is relaxed with density functional theory in a plane-wave PAW code, using B3LYP, a hybrid functional that was fitted to molecules, with a fifth of exact exchange, with spin. DFT starts from a learned potential's guess (PET-MAD or PET-OMat) where that lies near the starting structure, and from the starting structure too where the guess goes far. A few collinear magnetic orders are tried wherever a moment survives, and the relaxation keeps the starting symmetry unless such an order lowers it. All this is at 0 K, for perfectly ordered crystals, without zero-point energy, spin–orbit coupling, a Hubbard U or long-range dispersion forces. Here r²SCAN relaxes each crystal first and searches its magnetic orders. B3LYP then relaxes it again on a coarser k-mesh, and its energy is corrected to the usual mesh by the change that r²SCAN shows between the two. In HSE06, where we tested it, that leaves an error of about 2 meV per atom in an insulator, and up to 20 in a metal. Where both functionals give a crystal no moments and a gap of over 0.15 eV, and r²SCAN shows that the coarser mesh displaces its structure, that is corrected in the same way."}, "notes": ["Eu's 4f electrons are in the valence. Functionals often place such levels poorly, and we haven't tested B3LYP on them."], "caution": "Some of these results are doubtful; see the notes after them.", "values": {"volume_Å3_per_atom": 27.5, "density_g_per_cm3": 3.0, "formation_energy_eV_per_atom": -1.42, "band_gap_eV": 1.26, "least_direct_gap_eV": 1.28, "magnetic_order": "ferromagnetic", "net_spin_moment_μB_per_formula_unit": 6.0, "largest_atomic_spin_moment_μB": 6.24}, "structure": {"cell": {"a": 6.682, "b": 6.84, "c": 8.763, "beta": 105.99}, "sites": [["K", "2a", 0.2251, 0, 0.4315], ["Eu", "2a", 0.2676, 0.0351, 0.9462], ["Si", "2a", 0.2741, 0.4861, 0.1762], ["S", "2a", 0.0835, 0.4308, 0.9411], ["S", "2a", 0.077, 0.4841, 0.328], ["S", "2a", 0.4941, 0.7629, 0.777], ["S", "2a", 0.4552, 0.7474, 0.1971]], "relaxed_in": "B3LYP", "starting_structure": "a measured one from the Crystallography Open Database", "before_relaxation": {"space_group": "P2_1", "cell": {"a": 6.426, "b": 6.582, "c": 8.566, "beta": 107.83}, "sites": [["K", "2a", 0.2251, 0, 0.434], ["Eu", "2a", 0.2701, 0.02, 0.9493], ["Si", "2a", 0.2835, 0.4871, 0.18], ["S", "2a", 0.0858, 0.441, 0.9343], ["S", "2a", 0.0884, 0.4863, 0.3355], ["S", "2a", 0.4795, 0.751, 0.7733], ["S", "2a", 0.4811, 0.7504, 0.2095]]}}, "measured": ["Measured at 170 K: a = 6.426 Å, b = 6.582 Å, c = 8.566 Å and β = 107.83° (Evenson and Dorhout, Inorganic Chemistry, 2001; COD 4319634). The relaxed volume is 11.6% larger. In the measured cell, the relaxed fractional coordinates put every atom within 0.17 Å of its measured place."], "notes_on_the_results": {"notes": ["Relaxed KEuSiS₄: space group P2_1, 14 atoms in the primitive cell, 27.50 Å³ per atom, 3.00 g/cm³", "Neighbours: K has 8 S at 3.30 to 3.77 Å. Eu has 7 S at 2.85 to 3.03 Å. Si has 4 S (1 at 2.11, 1 at 2.13 and 2 at 2.14 Å) [SiS₄ tetrahedron, angles 103 to 115°]. S1 has 1 Si at 2.14 Å, 2 Eu at 2.87 and 2.97 Å and 1 K at 3.38 Å. S2 has 1 Si at 2.11 Å, 1 Eu at 2.85 Å and 3 K (1 at 3.30, 1 at 3.50 and 1 at 3.71 Å). S3 has 1 Si at 2.13 Å, 2 Eu at 2.95 and 3.03 Å and 2 K at 3.46 and 3.47 Å. S4 has 1 Si at 2.14 Å, 2 Eu at 2.90 and 2.96 Å and 2 K at 3.36 and 3.77 Å. The shortest Eu–Si distance is 3.50 Å.", "Formation energy: −1.420 eV per atom, from bcc K (space group Im-3m), distorted bcc Eu (space group Cmme, antiferromagnetic in the lowest state that our search found in B3LYP), Si (space group Fd-3m) and orthorhombic S₈ (space group Fddd).", "A moment of about 6 μB marks Eu as trivalent, or nearly so. The real trivalent ion has no moment in its ground state, since its orbital moment, which is left out here, cancels its spin. Functionals also tend to put its one empty majority-spin 4f level too low, which can make a gap far too narrow.", "Magnetism: ferromagnetic, with a net moment of 6.00 μB per formula unit (μ₀M = 0.363 T). The moments within atomic spheres, whose radii are about 0.4 of each atom's shortest bond and so grow with it, are Eu 6.24, S1 −0.06, S2 −0.04, S3 −0.04, S4 −0.05 μB. r²SCAN searched the magnetic orders from ten collinear starts. B3LYP ran two states with opposed spins, and the lowest was then relaxed in it too. In B3LYP that lies 0.0 meV per Eu above parallel spins, which is too little to rank them. In r²SCAN itself, the best order with opposed spins lies within 0.1 meV per Eu of parallel spins.", "r²SCAN had relaxed the crystal to 25.85 Å³ per atom.", "The first relaxation, in r²SCAN, ended with no gap, so B3LYP was also started from the starting structure. That start ended within 4 meV per atom of the first, which is too near to rank them on these k-meshes. The first one's result is given.", "Band gap (B3LYP): 1.26 eV, indirect, from Γ to a point near k = (0, 0.26, 0.49). Both edges belong to the majority spin. The least direct gap within one spin is 1.28 eV, at the zone-boundary point k = (0, 0, 0.5). On this structure r²SCAN's gap is 0.10 eV, and its least direct gap within one spin is 0.13 eV. Here k is in the reciprocal axes of the conventional cell."], "on_the_method": {"caveats": ["A moment of about 6 μB marks Eu as trivalent, or nearly so. The real trivalent ion has no moment in its ground state, since its orbital moment, which is left out here, cancels its spin. Functionals also tend to put its one empty majority-spin 4f level too low, which can make a gap far too narrow."]}}, "run_times": {"this_calculation": ["r²SCAN single point, 4 runs (14 atoms, spin-polarised): from 20 s (30 k-points) to 44 s (48 k-points) on 4 vCPUs, summing to 2.0 min.", "r²SCAN single point, 40 runs (spin-polarised): from 10 s (14 atoms, 96 k-points, light settings) to 79 s (28 atoms, 135 k-points) on 16 vCPUs, summing to 21 min.", "r²SCAN relaxation (14 atoms, 120 k-points, spin-polarised, 6 steps): 73 s on 16 vCPUs (Intel Xeon).", "r²SCAN+U single point, 12 runs (14 atoms, spin-polarised): from 16 s to 35 s (both of those: 36 k-points, light settings) on 4 vCPUs, summing to 4.9 min.", "r²SCAN+U single point, 29 runs (spin-polarised): from 7 s (14 atoms, 36 k-points, light settings) to 67 s (28 atoms, 63 k-points) on 16 vCPUs, summing to 8.6 min.", "r²SCAN+U search for the lowest filling of the orbitals, 2 runs (14 atoms, 12 k-points, spin-polarised, light settings): 2.0 to 3.0 min each on 4 vCPUs.", "r²SCAN+U search for the lowest filling of the orbitals, 2 runs (28 atoms, 9 k-points, spin-polarised, light settings): 36 s to 1.8 min each on 16 vCPUs.", "B3LYP single point, 6 runs (spin-polarised): from 85 s (14 atoms, 48 k-points) to 3.2 min (28 atoms, 24 k-points) on 32 vCPUs, summing to 15 min.", "B3LYP single point (14 atoms, 3×3×3 k-mesh, spin-polarised): 49 s on 16 vCPUs (AMD EPYC).", "PBEsol+U single point, 6 runs (spin-polarised): from 28 s (14 atoms, 12 k-points) to 1.7 min (28 atoms, 9 k-points) on 4 vCPUs (Intel Xeon), summing to 6.5 min.", "PBEsol+U search for the lowest filling of the orbitals, 6 runs (spin-polarised, light settings): from 98 s (14 atoms, 12 k-points) to 17 min (28 atoms, 9 k-points) on 4 vCPUs, summing to 52 min.", "B3LYP single point, 6 runs (spin-polarised): from 8.8 min (14 atoms, 48 k-points) to 62 min (28 atoms, 24 k-points) on 32 vCPUs, summing to 3.6 h.", "B3LYP relaxation, 6 runs (spin-polarised): from 7.6 min (14 atoms, 48 k-points, 6 steps) to 13 min (28 atoms, 24 k-points, 7 steps) on 32 vCPUs, summing to 56 min.", "PBEsol+U single point, 6 runs (spin-polarised): from 9 s (14 atoms, 12 k-points) to 40 s (28 atoms, 9 k-points) on 4 vCPUs (AMD EPYC), summing to 2.1 min.", "r²SCAN single point with band energies, 3 runs (14 atoms, 240 k-points, spin-polarised): from 26 s (bands at 25 k-points) to 40 s (bands at 130 k-points) on 16 vCPUs (AMD EPYC), summing to 93 s.", "B3LYP single point with band energies (14 atoms, 3×3×3 k-mesh, bands at 2 k-points, spin-polarised): 2.2 min on 16 vCPUs (Intel Xeon).", "Together these used 167 vCPU-hours."]}}